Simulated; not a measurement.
{"formula": "K4Ce3AgS8", "space_group": "R-3m", "property": "Bader charges", "method": {"name": "r²SCAN+rVV10, with Bader's analysis of the density", "program": "our DFT code", "known_error": "In our tests on over 100 crystals, our DFT code's and VASP's mean charges of an element differed by 0.01 e in the median, and by about 0.3 e at most, in perchlorates, where our DFT code's match a calculation with all the electrons."}, "notes": ["Sites are numbered by element in the order of the structure's list, and are given only where an element's atoms differ by 0.05 e or more.", "A Bader charge is not an oxidation state: in a salt it's usually smaller, and in an alloy it also counts how the atoms share the space.", "Our own script averages the atoms' charges, and gives any maximum of the density on a bond between two like atoms of a non-metal or metalloid to those atoms.", "Electrons between the atoms, as in an electride, count as an atom's unless the density has a maximum there.", "The remaining notes are on the crystal's structure and ground state.", "r²SCAN leaves the 4f electron of trivalent Ce at the Fermi level, which can make an insulator a metal. A partly filled 4f shell has several states in r²SCAN, and a calculation can end in one that is up to 0.1 eV per atom above the lowest.", "r²SCAN+rVV10 can give a metal moments that are too large, or that the real one lacks, and can choose the wrong order."], "caution": "The crystal's structure or ground state is in some doubt; see the notes after the results.", "values": {"mean_charges_e": {"K": 0.8, "Ag": 0.5, "Ce": 1.96, "S": -1.2}, "charges_of_unlike_sites_e": {"S1": -1.25, "S2": -1.18}, "mean_basin_volumes_Å3": {"K": 20.9, "Ag": 20.6, "Ce": 19.1, "S": 32.4}}, "structure": {"cell": {"a": 8.187, "c": 21.75}, "sites": [["K", "3a", 0, 0, 0], ["K", "9e", 0.5, 0, 0], ["Ag", "3b", 0, 0, 0.5], ["Ce", "9d", 0.5, 0, 0.5], ["S", "6c", 0, 0, 0.2368], ["S", "18h", 0.1608, 0.8392, 0.0983]], "relaxed_in": "r²SCAN+rVV10", "starting_structure": "a calculated one from the Alexandria database"}, "ground_state": {"method": "r²SCAN+rVV10", "program": "our DFT code", "energy_above_hull_meV_per_atom": 43, "magnetic_order": "ferromagnetic", "kind_of_order_is_decided_in_this_method": false}, "notes_on_the_results": {"notes": ["The remaining notes are on the crystal's structure and ground state.", "The magnetic order is undecided, since the lowest states are too close to rank with confidence.", "The ground state's Fermi level lies less than 0.1 eV below a gap of about 0.4 eV, with 2 holes between them for every 16 atoms."]}, "run_times": {"this_property": ["Our DFT code, r²SCAN+rVV10 single point with Bader charges (16 atoms, 8×8×8 k-mesh, spin-polarised): 75 s on 16 vCPUs (Intel Xeon)."]}}